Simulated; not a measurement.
{"formula": "Sr2FeRuO6", "space_group": "C2/m", "property": "lattice thermal conductivity", "of": {"temperature_K": 600}, "method": {"name": "the phonons' Boltzmann equation by relaxation times, with three-phonon and isotope scattering but none by spins, and wave-like tunnelling between branches, on forces from r²SCAN+U", "program": "The DFT code and phono3py 4.13, with our own scripts for the force constants", "known_error": "In our tests near 300 K, some in PBEsol, crystals that were too anharmonic for this method or had imaginary modes came out at 0.3 to 4 times the measured value."}, "notes": ["Fe and Ru are ordered here on sites with like surroundings, over which a real sample may mix them at random. The conductivity is the ordered model's. Scattering by disorder is left out, so the disordered alloy's may be several times lower, above all where it mixes unlike masses.", "An element's sites are numbered in the order in which the structure lists them.", "Wavevectors q are in the reciprocal axes of the conventional cell.", "The remaining notes are on the crystal's structure and ground state.", "r²SCAN+U can choose the wrong magnetic order, or give one to a crystal that really has none."], "caution": "Some of these results are doubtful; see the notes after them.", "values": {"conductivity_W_per_m_K": null}, "structure": {"cell": {"a": 9.604, "b": 5.537, "c": 5.577, "beta": 125.46}, "sites": [["Sr", "4i", 0.2498, 0, 0.7485], ["Fe", "2a", 0, 0, 0], ["Ru", "2d", 0, 0.5, 0.5], ["O", "4i", 0.2532, 0, 0.2094], ["O", "8j", 0.0226, 0.2526, 0.2765]], "relaxed_in": "r²SCAN+U (U = 2.5 eV on Fe)", "starting_structure": "a calculated one from the Alexandria database"}, "ground_state": {"method": "r²SCAN+U", "program": "dft", "energy_above_hull_meV_per_atom": 0, "magnetic_order": "antiferromagnetic"}, "notes_on_the_results": {"notes": ["The conductivity isn't settled, since the fitted force constants give imaginary phonons, among them one of 33i cm⁻¹ at the zone-boundary point q = (1, 0, 0) (in the Brillouin zone of C2/m), with 68% of its kinetic energy on O (67% on O2) and 32% on Sr, so the crystal may be unstable at 0 K in this method, though the error from the fit or the k-points can be as large in a soft mode.", "With the imaginary modes simply left out, phono3py gives 2.2 W/(m K) at 600 K, as a mean over directions, with principal values from 2.0 to 2.4. That is by relaxation times and tunnelling, and without four-phonon scattering. It may be far off, and counts as no value. In our test in DFT, five real crystals with modes of up to 110i cm⁻¹ came out at 0.3 to 1.9 times their measured conductivities.", "The forces are those of the antiferromagnetic state that was calculated, at 0 K. Its spins then have less symmetry than the crystal, so the fit averages the force constants over their domains, and misses the harmonic forces by 2.6%. Heat that the spins carry is left out, and so is their scattering of phonons. That scattering would lower the lattice's part, above all where the spins are disordered. In our test at 300 K, MnF₂, MnO and MnTe, and NiO and Fe₂O₃ with a U, came out at 0.7 to 1.4 times their measured conductivities, but Cr₂O₃ at 3.4 times.", "In its harmonic spectrum, by frozen waves, a mode at Γ or on the zone's boundary is too soft, beside the calculation's noise, to be sure of its frequency or that it's real.", "The remaining notes are on the crystal's structure and ground state.", "In its magnetic order, a distortion strains the crystal by up to 0.2% and shifts atoms by up to 0.06 Å, which is averaged out in the structure that is given.", "The crystal has moments on Ru, which has no U, and in our tests on such compounds the gap in r²SCAN+U was typically a third of HSE06's.", "The ground state leaves out spin–orbit coupling, which is strong on Ru, and can change or remove the moments, and with them the order and any gap."]}, "run_times": {"this_property": ["Drawing of randomly displaced supercells: 3 s on 4 vCPUs (AMD EPYC).", "r²SCAN+U single point, 74 runs (spin-polarised): from 17 s (60 atoms, 2×2×2 k-mesh) to 1.9 min (100 atoms, 18 k-points) on 16 vCPUs (AMD EPYC), summing to 48 min.", "PBEsol+U single point (20 atoms, 32 k-points, spin-polarised): 33 s on 4 vCPUs (AMD EPYC).", "PBEsol+U relaxation, 2 runs (20 atoms, spin-polarised): 33 s (32 k-points, 11 steps) and 36 s (168 k-points, 2 steps) on 16 vCPUs (AMD EPYC).", "PBEsol+U single point with band energies, 2 runs (20 atoms, 168 k-points, spin-polarised): 39 s (bands at 29 k-points) and 71 s (bands at 132 k-points) on 16 vCPUs (AMD EPYC).", "PBEsol+U DFPT permittivity and Born charges with their ground state (20 atoms, 108 k-points, further k-points of its own for the field's response, spin-polarised): 5.3 min on 16 vCPUs (AMD EPYC).", "phono3py, harmonic phonons, after a fit of force constants to given forces (10 atoms, 810 q-points): 46 s on 16 vCPUs (AMD EPYC).", "phono3py, phonon Boltzmann transport by relaxation times with three-phonon scattering, after a fit of force constants to given forces (10 atoms, 810 q-points): 3.2 min on 16 vCPUs (AMD EPYC).", "Together these used 16 vCPU-hours."]}}